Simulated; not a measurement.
{"formula": "NaPbAs", "space_group": "P6_3mc", "property": "band gap", "method": {"name": "HSE06, without phonons or spin–orbit coupling, but for the values that name the coupling", "program": "dft", "known_error": "In our tests on 27 semiconductors to which it gave under 1 eV, HSE06 missed the measured gap by 0.2 eV on average."}, "notes": ["HSE06's band edges were sought on its k-mesh, at points where the ground state's bands lie at or near their edges, and where its own levels pointed to a narrower gap. So a place that symmetry doesn't fix is usually taken from those bands, and is only rough.", "The change that spin–orbit coupling makes to the gap is from HSE06 made self-consistent with it.", "The gap with the coupling is the one to compare with measurement.", "In our tests on 16 gaps under 4 eV, HSE06 with the coupling was 0.2 eV narrower than measured on average, and it can be 1 eV narrower in an ionic crystal.", "Coordinates of k are in the reciprocal axes of the conventional cell."], "caution": "Some of these results are doubtful; see the notes after them.", "structure": {"cell": {"a": 4.211, "c": 10.908}, "sites": [["Na", "2b", "1/3", "2/3", 0], ["Pb", "2a", 0, 0, 0.2185], ["As", "2b", "1/3", "2/3", 0.3477]], "relaxed_in": "r²SCAN+rVV10", "starting_structure": "a calculated one, made by putting other elements into a structure from the Materials Project or the Crystallography Open Database and relaxing it with the learned potential PET-OMat"}, "values": {"band_gap_eV": 0.26, "gap_type": "indirect", "valence_top_at": "near k = (0.06, 0.05, 0)", "conduction_bottom_at": "near k = (0.37, 0, 0)", "least_direct_gap_eV": 0.89, "least_direct_gap_at": "near k = (0.04, 0.03, 0)", "band_gap_with_spin_orbit_eV": 0.07, "least_direct_gap_with_spin_orbit_eV": 0.39}, "ground_state": {"method": "r²SCAN+rVV10", "program": "dft", "energy_above_hull_meV_per_atom": 0, "band_gap_eV": 0.18, "band_gap_with_spin_orbit_eV": 0.0, "magnetic_order": "none"}, "notes_on_the_results": {"notes": ["In so narrow a gap the coupling may have inverted the bands, which this calculation doesn't check."]}, "run_times": {"this_property": ["HSE06 single point with band energies, 3 runs (6 atoms, 147 k-points): from 47 s (bands at 4 k-points) to 99 s (bands at 13 k-points) on 16 vCPUs (Intel Xeon), summing to 3.6 min.", "HSE06+SOC single point with band energies, 4 runs (6 atoms, 147 k-points): from 5.0 min (bands at 3 k-points) to 19 min (bands at 14 k-points) on 16 vCPUs (Intel Xeon), summing to 44 min.", "Together these used 13 vCPU-hours."]}}